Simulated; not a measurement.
{"material": "LaIrAs", "space_group": "I4_1md (109)", "method": "Plane-wave PAW DFT in our DFT code, on a perfect, fully ordered crystal, which may really be disordered, or stable only at another pressure or temperature. The main method, r²SCAN, relaxed it at 0 K within its space group, and searched its primitive cell for a lower electronic or magnetic state. Its Fermi surface is in r²SCAN, PBEsol, LAK (the meta-GGA of Lebeda, Aschebrock and Kümmel), HSE06 and r²SCAN with spin–orbit coupling, all from that structure and any moments, with no further search. Spin–orbit coupling is left out unless it's named. The interpolated bands were cut into sheets at a row of energies, for a thermal mean at 295 K, and Chambers's formula was summed over the electrons' semiclassical orbits on them, without magnetic breakdown. Except in any section on phonons, the scattering isn't calculated. Every state is assumed to have either the same mean free path λ or the same relaxation time, whose size then cancels from the weak-field Hall coefficient. In r²SCAN with spin–orbit coupling the sheets are the program's coarser ones, since the run with the usual ones failed. The Hall tensors for assumed scattering in r²SCAN with spin–orbit coupling, at 295 K, and any bands' parts of them, come instead from further runs, in which our own code summed the weak-field limit of Chambers's formula over the sheets' triangles, with no orbits. Those sheets were cut at the usual accuracy, though in r²SCAN with spin–orbit coupling without the program's optional refinement.", "definitions": "The Hall tensor R is that of E = (R B) × J, and is negative for electrons. Its mean is a third of its trace. The Hall density is 1/|eR|, from that mean, and counts the carriers only for a single round pocket. ρλ is the resistivity times an equal path, and its mean is that of the mean conductivity. The Hall mobility is the size of the mean R over the mean resistivity, so in an anisotropic metal it mixes directions. It's left out where the anisotropy is extreme, or puts it above the mobility for every choice of axes. The ballistic conductance is per area of the named plane. x lies along a, y in the plane of a and b, and z at right angles to both.", "tests": "Our tests, as shares of a Hall tensor's largest component (or of 0.5e-10 m³/C, if that is more), for assumed scattering: in the main method, finer meshes and sheets moved about 4,000 metals' tensors at 0 K by a median 0.3%, about one in 100 by over 10%, and the worst by 56%. Our own sum over the triangles stands in for the orbits where the usual sheets failed, where ρλ differs over tenfold between directions, or where the tensors at 0 and 295 K lie very far apart. In PBEsol, VASP with BoltzTraP2 repeated 131 cells of up to 8 atoms within a median 2.5% for equal paths and 5% for equal times, though a tenth were over about 20% off, and the worst 73%. The finer settings moved the mean transverse magnetoresistance at 100 T nm by a median 0.3% of itself and up to 20%, where it's over 0.001%. HSE06's k-mesh is twice as coarse as the others', and neither it nor the phonons' meshes were tested.", "lab_check": "Our Hall coefficients missed their lab check, which was fixed beforehand for equal paths. In 15 nonmagnetic compounds at room temperature, two of them silicides and none an aluminide, the main method's differed from the measured ones by a median 59%, with one sign wrong, and 5 of 14 elements' signs were wrong too. For equal times the compounds' differed by 57%, with no sign wrong. With the phonons' own scattering they differed by 39%, with no sign wrong, in the 14 that gave a value. Most of the measurements are of films or were read off figures, and three doubtful ones were left out. Other studies of three of our worst misses, which we looked for only afterwards, differ from those used by up to tenfold and lie nearer to ours, so these figures may overstate our errors up to twofold.", "series": ["Crystals in I4_1md with 2 Ir, 2 La and 2 X in the primitive cell: Hall coefficients"], "doubts": ["Some of these results are doubtful; see the notes after them."], "with_the_phonons'_scattering": "Its phonons weren't calculated, so its stability is unchecked too.", "Hall_coefficient_at_295_K_for_assumed_scattering_1e-10_m3_C": {"r²SCAN": {"equal_mean_free_paths": {"field along a": 3.57, "field along c": 0.629, "mean": 2.59}, "equal_relaxation_times": {"field along a": 2.56, "field along c": -0.801, "mean": 1.44}}, "PBEsol": {"equal_mean_free_paths": {"field along a": 3.31, "field along c": 0.6, "mean": 2.4}, "equal_relaxation_times": {"field along a": 2.46, "field along c": -0.982, "mean": 1.31}}, "LAK": {"equal_mean_free_paths": {"field along a": 3.54, "field along c": 0.649, "mean": 2.58}, "equal_relaxation_times": {"field along a": 2.16, "field along c": -0.593, "mean": 1.24}}, "HSE06": {"equal_mean_free_paths": {"field along a": 3.81, "field along c": 0.63, "mean": 2.75}, "equal_relaxation_times": {"field along a": 2.26, "field along c": -0.315, "mean": 1.4}}, "r²SCAN with spin–orbit coupling": {"equal_mean_free_paths": {"field along a": 3.87, "field along c": -0.145, "mean": 2.53}, "equal_relaxation_times": {"field along a": 2.92, "field along c": -0.809, "mean": 1.68}}}, "its_mean_for_equal_paths": {"sign": "All 5 methods with a value have it positive, though they share that assumption.", "range_across_methods_1e-10_m3_C": 0.35, "as_percent_of_their_mean_size": 14.0}, "from_that_mean": {"r²SCAN": {"sign": "as of holes", "Hall_density_1e22_per_cm3": 2.41, "Hall_density_per_atom": 0.535, "Hall_mobility_for_each_nm_of_path_cm2_V_s": 1.19}, "PBEsol": {"sign": "as of holes", "Hall_density_1e22_per_cm3": 2.59, "Hall_density_per_atom": 0.575, "Hall_mobility_for_each_nm_of_path_cm2_V_s": 1.11}, "LAK": {"sign": "as of holes", "Hall_density_1e22_per_cm3": 2.42, "Hall_density_per_atom": 0.537, "Hall_mobility_for_each_nm_of_path_cm2_V_s": 1.18}, "HSE06": {"sign": "as of holes", "Hall_density_1e22_per_cm3": 2.27, "Hall_density_per_atom": 0.503, "Hall_mobility_for_each_nm_of_path_cm2_V_s": 1.25}, "r²SCAN with spin–orbit coupling": {"sign": "as of holes", "Hall_density_1e22_per_cm3": 2.47, "Hall_density_per_atom": 0.547, "Hall_mobility_for_each_nm_of_path_cm2_V_s": 1.15}}, "by_band_in_r²SCAN_for_equal_paths": {"about": "The bands near the Fermi level, upwards in energy, but for those with next to no part. Two that a screw axis sticks together on a face of the zone count as one.", "bands": [{"percent_of_the_conductivity": 9.2, "part_of_the_mean_Hall_coefficient_1e-10_m3_C": 1.7}, {"percent_of_the_conductivity": 50.5, "part_of_the_mean_Hall_coefficient_1e-10_m3_C": 2.56}, {"percent_of_the_conductivity": 40.3, "part_of_the_mean_Hall_coefficient_1e-10_m3_C": -1.68}]}, "magnetoresistance": {"about": "The rise of the resistivity in a field, in % and to no finer than 0.001, for equal paths. It depends only on the field times the path. A mean is over fields and currents along x, y and z. These values have no lab check.", "transverse_mean": {"r²SCAN": {"100 T nm": 1.7, "1000 T nm": 46.0}, "PBEsol": {"100 T nm": 1.7, "1000 T nm": 46.0}, "LAK": {"100 T nm": 1.8, "1000 T nm": 45.0}, "HSE06": {"100 T nm": 1.7, "1000 T nm": 42.0}, "r²SCAN with spin–orbit coupling": {"100 T nm": 2.0, "1000 T nm": 48.0}}, "longitudinal_mean": {"r²SCAN": {"100 T nm": 0.48, "1000 T nm": 9.7}, "PBEsol": {"100 T nm": 0.49, "1000 T nm": 9.8}, "LAK": {"100 T nm": 0.48, "1000 T nm": 9.3}, "HSE06": {"100 T nm": 0.46, "1000 T nm": 8.6}, "r²SCAN with spin–orbit coupling": {"100 T nm": 0.52, "1000 T nm": 10.0}}, "in_r²SCAN_at_100_T_nm": {"field along x": {"current along x": 0.43, "current along y": 1.0, "current along z": 3.1}, "field along y": {"current along x": 1.0, "current along y": 0.43, "current along z": 3.1}, "field along z": {"current along x": 1.1, "current along y": 1.1, "current along z": 0.58}}}, "Fermi_surface": {"r²SCAN": {"rho_lambda_1e-16_ohm_m2": {"along a": 19.5, "along c": 28.3, "mean": 21.7}, "mean_speed_1e5_m_s": 4.13, "ballistic_conductance_1e15_S_m2": {"(001)": 0.272, "(100)": 0.328, "(110)": 0.387, "(101)": 0.339, "(111)": 0.388}}, "PBEsol": {"rho_lambda_1e-16_ohm_m2": {"along a": 19.7, "along c": 27.0, "mean": 21.6}, "mean_speed_1e5_m_s": 3.81, "ballistic_conductance_1e15_S_m2": {"(001)": 0.282, "(100)": 0.327, "(110)": 0.385, "(101)": 0.338, "(111)": 0.386}}, "LAK": {"rho_lambda_1e-16_ohm_m2": {"along a": 19.5, "along c": 28.9, "mean": 21.8}, "mean_speed_1e5_m_s": 4.23, "ballistic_conductance_1e15_S_m2": {"(001)": 0.265, "(100)": 0.324, "(110)": 0.385, "(101)": 0.336, "(111)": 0.387}}, "HSE06": {"rho_lambda_1e-16_ohm_m2": {"along a": 19.1, "along c": 31.5, "mean": 22.0}, "mean_speed_1e5_m_s": 5.14, "ballistic_conductance_1e15_S_m2": {"(001)": 0.247, "(100)": 0.323, "(110)": 0.389, "(101)": 0.333, "(111)": 0.39}}, "r²SCAN with spin–orbit coupling": {"rho_lambda_1e-16_ohm_m2": {"along a": 20.5, "along c": 26.2, "mean": 22.1}, "mean_speed_1e5_m_s": 3.8, "ballistic_conductance_1e15_S_m2": {"(001)": 0.278, "(100)": 0.327, "(110)": 0.361, "(101)": 0.337, "(111)": 0.364}}}, "at_0_K": {"Hall_coefficient_1e-10_m3_C": {"r²SCAN": {"equal_mean_free_paths": {"field along a": 3.52, "field along c": 0.62, "mean": 2.55}, "equal_relaxation_times": {"field along a": 2.48, "field along c": -0.903, "mean": 1.35}}}, "largest_change_of_a_component_with_finer_meshes_and_sheets_in_r²SCAN": {"equal_mean_free_paths": {"1e-10_m3_C": 0.009, "percent_of_the_largest_component": 0.3}, "equal_relaxation_times": {"1e-10_m3_C": 0.004, "percent_of_the_largest_component": 0.2}}}, "copper_calculated_likewise": {"Hall_coefficient_at_295_K_1e-10_m3_C": {"with_the_phonons'_scattering": {"r²SCAN": -0.399, "PBEsol": -0.389, "RPBE": -0.477}, "equal_mean_free_paths": {"r²SCAN": -0.357, "PBEsol": -0.358, "LAK": -0.35, "HSE06": -0.375}, "equal_relaxation_times": {"r²SCAN": -0.452, "PBEsol": -0.453, "LAK": -0.444, "HSE06": -0.472}}, "transverse_magnetoresistance_at_100_T_nm_percent": {"r²SCAN": 0.027, "PBEsol": 0.027, "LAK": 0.027, "HSE06": 0.028}}, "structure_in_r²SCAN": {"conventional_cell": {"lengths_A": [4.2246, 4.2246, 14.903], "angles_deg": [90.0, 90.0, 90.0]}, "primitive_vectors_A": [[-2.1123, 2.1123, 7.4515], [2.1123, -2.1123, 7.4515], [2.1123, 2.1123, -7.4515]], "fractional_sites": [["La", 0.9999, 0.9999, 0.0], ["La", 0.7499, 0.2499, 0.5], ["Ir", 0.4136, 0.4136, 0.0], ["Ir", 0.1636, 0.6636, 0.5], ["As", 0.5792, 0.5792, 0.0], ["As", 0.3292, 0.8292, 0.5]]}, "notes_on_the_results": {"doubts": ["In HSE06 the program warned of a possible lower state, with a gap or unpaired spins, though true metals can get that warning too. None was searched for.", "For a field along at least one axis, the Hall coefficient's sign depends on the scattering."]}, "run_times": ["relaxation of the crystal in our DFT code, with no result as it ran out of memory: 1,119 s on 32 vCPUs (Intel Xeon).", "r²SCAN relaxation of the crystal, with a search for lower electronic states, in our DFT code (6 atoms): 113 s on one H100.", "r²SCAN Fermi sheets at 295 K, with their orbits in a magnetic field, in our DFT code (6 atoms): 367 s on 16 vCPUs (Intel Xeon).", "r²SCAN Fermi sheets at 0 K, with their orbits in a magnetic field, in our DFT code, 2 runs (6 atoms): 83 to 138 s each on 16 vCPUs (AMD EPYC, Intel Xeon).", "PBEsol Fermi sheets at 295 K, with their orbits in a magnetic field, in our DFT code (6 atoms): 78 s on 16 vCPUs (Intel Xeon).", "LAK Fermi sheets at 295 K, with their orbits in a magnetic field, in our DFT code (6 atoms): 112 s on 16 vCPUs (Intel Xeon).", "HSE06 Fermi sheets at 295 K, with their orbits in a magnetic field, in our DFT code (6 atoms): 220 s on 16 vCPUs (Intel Xeon).", "r²SCAN with spin–orbit coupling Fermi sheets at 295 K, with their orbits in a magnetic field, in our DFT code, in which at least one calculation stopped for want of memory: 325 s on 16 vCPUs (AMD EPYC).", "r²SCAN with spin–orbit coupling Fermi sheets at 295 K, with their orbits in a magnetic field, in our DFT code (6 atoms): 515 s on 16 vCPUs (Intel Xeon).", "r²SCAN with spin–orbit coupling Fermi sheets at 295 K, for the sum over their triangles, in our DFT code (6 atoms): 362 s on 16 vCPUs (Intel Xeon)."]}